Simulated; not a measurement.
{"series": "Exchange of Me in HfMe4 with a co-reactant, in the gas", "what_changes": "the co-reactant", "about": "These values are gathered from the members' own records, and the series may have further members that aren't given here. A pair of members is compared in the methods that have both. The methods disagree on it if two put it in opposite orders, each by more than any stated margin, and it's otherwise too close to tell if one is within that margin. Signs are counted likewise. A percentage is null where the mean size is within the margin. Agreement between methods doesn't show that they're right.", "quantities": [{"quantity": "the reaction's enthalpy at 298 K, in kJ/mol", "methods_and_checks": ["Single points, in Gaussian bases, on PBE0-D3(BJ) structures, with shared vibrational and spin–orbit terms. CCSD(T) is in a triple-zeta basis, with MP2's correction to quadruple zeta. A member may never have been made. The check that follows covers only the members that are marked as within it. On 30 measured exchange enthalpies (nearly all the mean, per ligand, of replacing all of a centre's halides, methyls or hydrides with HF or water), ωB97M-V is off by a mean of 5 kJ/mol (11%), and passes the marks that were set beforehand."], "members": [{"member": "HF, which leaves F on the centre and gives H–Me", "note": "It's within the check.", "ωB97M-V": -237.4, "PBE0-D3(BJ)": -231.0, "r²SCAN-D4": -242.7, "ωB97M(2)": -238.6, "CCSD(T)": -243.3}, {"member": "NH3, which leaves NH2 on the centre and gives H–Me", "ωB97M-V": -116.9, "PBE0-D3(BJ)": -113.0, "r²SCAN-D4": -117.4, "ωB97M(2)": -119.5, "CCSD(T)": -122.4}, {"member": "H2O, which leaves OH on the centre and gives H–Me", "note": "In PBE0-D3(BJ), the saddle keeps 1 stray imaginary mode, of up to 50i cm⁻¹, which pushing the atoms that way didn't remove.", "ωB97M-V": -190.1, "PBE0-D3(BJ)": -181.8, "r²SCAN-D4": -189.8, "ωB97M(2)": -192.5, "CCSD(T)": -198.1}, {"member": "H2S, which leaves SH on the centre and gives H–Me", "note": "In PBE0-D3(BJ), HfMe3(SH) keeps 1 stray imaginary mode, of up to 46i cm⁻¹, which pushing the atoms that way didn't remove.", "ωB97M-V": -137.9, "PBE0-D3(BJ)": -140.6, "r²SCAN-D4": -143.2, "ωB97M(2)": -142.5, "CCSD(T)": -143.3}], "agreement": {"margin": 4.0, "all methods": {"on_each_member's_sign": {"agree": 4, "disagree": 0}, "on_each_pair's_order": {"agree": 6, "disagree": 0}}, "PBE0-D3(BJ) against ωB97M-V": {"on_each_member's_sign": {"agree": 4, "disagree": 0}, "on_each_pair's_order": {"agree": 6, "disagree": 0}, "mean_difference": 3.98, "mean_absolute_difference_as_percent_of_the_mean_size": 3.1, "mean_absolute_difference_in_changes_between_members_as_percent_of_their_mean_size": 8.6}, "r²SCAN-D4 against ωB97M-V": {"on_each_member's_sign": {"agree": 4, "disagree": 0}, "on_each_pair's_order": {"agree": 6, "disagree": 0}, "mean_difference": -2.7, "mean_absolute_difference_as_percent_of_the_mean_size": 1.7, "mean_absolute_difference_in_changes_between_members_as_percent_of_their_mean_size": 5.2}, "ωB97M(2) against ωB97M-V": {"on_each_member's_sign": {"agree": 4, "disagree": 0}, "on_each_pair's_order": {"agree": 6, "disagree": 0}, "mean_difference": -2.7, "mean_absolute_difference_as_percent_of_the_mean_size": 1.6, "mean_absolute_difference_in_changes_between_members_as_percent_of_their_mean_size": 2.5}, "CCSD(T) against ωB97M-V": {"on_each_member's_sign": {"agree": 4, "disagree": 0}, "on_each_pair's_order": {"agree": 6, "disagree": 0}, "mean_difference": -6.2, "mean_absolute_difference_as_percent_of_the_mean_size": 3.6, "mean_absolute_difference_in_changes_between_members_as_percent_of_their_mean_size": 2.0}}}, {"quantity": "the saddle point's enthalpy over the separate reactants at 298 K, in kJ/mol", "methods_and_checks": ["Single points, in Gaussian bases, on PBE0-D3(BJ) structures, with shared vibrational and spin–orbit terms. CCSD(T) is in a triple-zeta basis, with MP2's correction to quadruple zeta. A member may never have been made. The check that follows covers only the members that are marked as within it. A check on 9 measured activation energies (of β-hydride elimination from alkyls of B, Al and Ga, and of the decay of SiH4, Si2H6 and GeH4) missed its marks, as only 5 gave a saddle in PBE0. With ωB97M-V added for such saddles, 9 of the same cases give one, and ωB97M-V is off by a mean of 10 kJ/mol (6.3%), and most on Si2H6, whose saddle lies under its products. Its changes between like molecules are 83% off, and too few are clear for a verdict. Any complex of the two reactants isn't calculated here. Where a Lewis acid meets a base such as NH3 or H2O, the barrier from their complex can be higher by 100 kJ/mol or more."], "members": [{"member": "NH3, which leaves NH2 on the centre and gives H–Me", "ωB97M-V": 34.3, "PBE0-D3(BJ)": 26.7, "r²SCAN-D4": 23.8, "ωB97M(2)": 33.0, "CCSD(T)": 30.9}, {"member": "H2O, which leaves OH on the centre and gives H–Me", "note": "The saddle lies below the separate reactants, which first bind to each other. In PBE0-D3(BJ), the saddle keeps 1 stray imaginary mode, of up to 50i cm⁻¹, which pushing the atoms that way didn't remove.", "ωB97M-V": -10.2, "PBE0-D3(BJ)": -12.7, "r²SCAN-D4": -19.5, "ωB97M(2)": -10.6, "CCSD(T)": -11.8}, {"member": "H2S, which leaves SH on the centre and gives H–Me", "note": "In PBE0-D3(BJ), HfMe3(SH) keeps 1 stray imaginary mode, of up to 46i cm⁻¹, which pushing the atoms that way didn't remove.", "ωB97M-V": 26.6, "PBE0-D3(BJ)": 12.2, "r²SCAN-D4": 10.1, "ωB97M(2)": 24.6, "CCSD(T)": 23.3}], "agreement": {"margin": 4.0, "all methods": {"on_each_member's_sign": {"agree": 3, "disagree": 0}, "on_each_pair's_order": {"agree": 3, "disagree": 0}}, "PBE0-D3(BJ) against ωB97M-V": {"on_each_member's_sign": {"agree": 3, "disagree": 0}, "on_each_pair's_order": {"agree": 3, "disagree": 0}, "mean_difference": -8.17, "mean_absolute_difference_as_percent_of_the_mean_size": 34.5, "mean_absolute_difference_in_changes_between_members_as_percent_of_their_mean_size": 26.7}, "r²SCAN-D4 against ωB97M-V": {"on_each_member's_sign": {"agree": 3, "disagree": 0}, "on_each_pair's_order": {"agree": 3, "disagree": 0}, "mean_difference": -12.1, "mean_absolute_difference_as_percent_of_the_mean_size": 51.1, "mean_absolute_difference_in_changes_between_members_as_percent_of_their_mean_size": 16.2}, "ωB97M(2) against ωB97M-V": {"on_each_member's_sign": {"agree": 3, "disagree": 0}, "on_each_pair's_order": {"agree": 3, "disagree": 0}, "mean_difference": -1.23, "mean_absolute_difference_as_percent_of_the_mean_size": 5.2, "mean_absolute_difference_in_changes_between_members_as_percent_of_their_mean_size": 3.6}, "CCSD(T) against ωB97M-V": {"on_each_member's_sign": {"agree": 3, "disagree": 0}, "on_each_pair's_order": {"agree": 3, "disagree": 0}, "mean_difference": -2.77, "mean_absolute_difference_as_percent_of_the_mean_size": 11.7, "mean_absolute_difference_in_changes_between_members_as_percent_of_their_mean_size": 4.0}}}]}